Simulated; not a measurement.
{"formula": "KCu4AsS4", "space_group": "P2_1", "property": "relaxed structure and ground state", "method": {"name": "vdW-DF-cx", "program": "VASP 6.6.1", "in_general": "The crystal is relaxed with density functional theory in VASP, a plane-wave PAW code, using vdW-DF-cx, a nonlocal van der Waals functional, with spin. DFT starts from a learned potential's guess (PET-MAD or PET-OMat) where that lies near the starting structure, and from the starting structure too where the guess goes far. A few collinear magnetic orders are tried wherever a moment survives, and the relaxation keeps the starting symmetry unless such an order lowers it. All this is at 0 K, for perfectly ordered crystals, without zero-point energy, spin–orbit coupling or a Hubbard U. VASP gives the energies, forces and stresses, and our own optimiser moves the atoms and the cell, with the stress corrected for the finite cutoff."}, "structure": {"cell": {"a": 6.458, "b": 6.305, "c": 9.5, "beta": 102.28}, "sites": [["K", "2a", 0.1778, 0, 0.1369], ["Cu", "2a", 0.136, 0.4922, 0.3911], ["Cu", "2a", 0.2074, 0.138, 0.547], ["Cu", "2a", 0.4232, 0.1163, 0.8747], ["Cu", "2a", 0.4758, 0.8438, 0.5195], ["As", "2a", 0.3024, 0.6427, 0.7441], ["S", "2a", 0.0349, 0.437, 0.6044], ["S", "2a", 0.1102, 0.9101, 0.8084], ["S", "2a", 0.3401, 0.4409, 0.9499], ["S", "2a", 0.4389, 0.6202, 0.3381]], "relaxed_in": "vdW-DF-cx", "starting_structure": "a measured one from the Crystallography Open Database", "before_relaxation": {"space_group": "P2_1", "cell": {"a": 6.616, "b": 6.387, "c": 9.557, "beta": 103.38}, "sites": [["K", "2a", 0.1787, 0, 0.1367], ["Cu", "2a", 0.1379, 0.4965, 0.3891], ["Cu", "2a", 0.2065, 0.1414, 0.5634], ["Cu", "2a", 0.426, 0.1211, 0.8755], ["Cu", "2a", 0.4773, 0.8515, 0.5144], ["As", "2a", 0.2947, 0.6365, 0.7478], ["S", "2a", 0.035, 0.4436, 0.6034], ["S", "2a", 0.1169, 0.9042, 0.8069], ["S", "2a", 0.3341, 0.4398, 0.9491], ["S", "2a", 0.4385, 0.6191, 0.3415]]}}, "values": {"volume_Å3_per_atom": 18.9, "density_g_per_cm3": 4.36, "formation_energy_eV_per_atom": -0.402, "band_gap_eV": 1.15, "least_direct_gap_eV": 1.15, "magnetic_order": "none"}, "measured": ["Measured at an unlisted temperature: a = 6.616 Å, b = 6.387 Å, c = 9.557 Å and β = 103.38° (Yao et al., Journal of Solid State Chemistry, 2012; COD 1562758). The relaxed volume is 3.8% smaller. In the measured cell, the relaxed fractional coordinates put every atom within 0.16 Å of its measured place."], "notes_on_the_results": {"notes": ["Relaxed KCu₄AsS₄: space group P2_1, 20 atoms in the primitive cell, 18.90 Å³ per atom, 4.36 g/cm³", "Neighbours: K has 7 S at 3.09 to 3.57 Å, 2 Cu at 3.31 and 3.55 Å and 1 As at 3.43 Å [1 more As at 3.63 Å]. Cu1 has 4 S (3 at 2.26 to 2.28 and 1 at 3.02 Å) and 3 Cu (1 at 2.58, 1 at 2.64 and 1 at 2.67 Å) [CuS₄, with angles of 87 to 132°]. Cu2 has 4 S (3 at 2.27 to 2.32 and 1 at 3.05 Å) and 4 Cu at 2.58 to 2.67 Å. Cu3 has 4 S at 2.27 to 2.38 Å [CuS₄ tetrahedron, angles 103 to 115°]. Cu4 has 2 S at 2.20 Å (164° apart), 3 Cu (1 at 2.59, 1 at 2.61 and 1 at 2.64 Å) and 1 As at 2.90 Å. As has 3 S (1 at 2.25, 1 at 2.30 and 1 at 2.34 Å), 1 Cu at 2.90 Å and 1 K at 3.43 Å. S1 has 4 Cu (3 at 2.27 to 2.31 and 1 at 3.02 Å), 1 As at 2.34 Å and 1 K at 3.09 Å. S2 has 1 As at 2.25 Å, 3 Cu (1 at 2.26, 1 at 2.37 and 1 at 3.05 Å) and 2 K at 3.11 and 3.29 Å. S3 has 2 Cu at 2.27 and 2.29 Å, 1 As at 2.30 Å and 3 K (1 at 3.29, 1 at 3.41 and 1 at 3.57 Å). S4 has 5 Cu at 2.20 to 2.38 Å and 1 K at 3.30 Å.", "DFT ends in this structure both from the starting structure and from a learned potential's guess.", "Formation energy: −0.402 eV per atom, from bcc K (space group Im-3m), fcc Cu (space group Fm-3m), grey As (space group R-3m) and orthorhombic S₈ (space group Fddd).", "Magnetism: no moments survive from a start with parallel spins.", "Band gap (vdW-DF-cx): 1.15 eV, direct, at a point near k = (0.21, 0, −0.18). The conduction bands are as low at the zone-boundary point k = (0, 0, 0.5), to within 0.01 eV. Here k is in the reciprocal axes of the conventional cell."]}, "run_times": {"this_calculation": ["VASP, vdW-DF-cx single point, 3 runs (20 atoms): from 70 s (12 k-points, spin-polarised, light settings) to 3.7 min (60 k-points) on 32 vCPUs, summing to 6.2 min.", "The learned potential PET-OMat, finite-difference Hessian to precondition DFT's relaxation, 2 runs (20 atoms): 11 s each on 4 vCPUs (AMD EPYC).", "VASP, vdW-DF-cx relaxation, 2 runs (20 atoms, 12 k-points): 5.1 min (6 steps) and 5.6 min (7 steps) on 32 vCPUs (AMD EPYC).", "VASP, vdW-DF-cx single point with band energies (20 atoms, 24 k-points, bands at 119 k-points): 6.4 min on 32 vCPUs (AMD EPYC).", "Together these used 12 vCPU-hours."]}}